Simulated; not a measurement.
{"formula": "Ba2CaPt4Ga3", "space_group": "P-4m2", "property": "plasma frequency and Fermi velocity", "method": {"name": "r²SCAN", "program": "The DFT code and BoltzTraP2 26.3.1", "known_error": "In our tests on 28 metals, its plasma frequencies missed the measured ones by 13% in the median and were mostly too high, most of all in the magnets Fe and FeSn, at 1.7 and 2.6 times the measured."}, "notes": ["BoltzTraP2 interpolated the bands from 243 irreducible k-points. The sums over the Fermi surface are at 300 K, without spin–orbit coupling. The plasma frequency is Drude's, unscreened. All electrons are taken to have one mean free path λ, which isn't calculated. Correlations that make electrons heavier are left out."], "structure": {"cell": {"a": 4.497, "c": 11.05}, "sites": [["Ba", "2g", 0, 0.5, 0.2654], ["Ca", "1a", 0, 0, 0], ["Pt", "1c", 0.5, 0.5, 0.5], ["Pt", "1d", 0, 0, 0.5], ["Pt", "2g", 0, 0.5, 0.8473], ["Ga", "1b", 0.5, 0.5, 0], ["Ga", "2g", 0, 0.5, 0.6092]], "relaxed_in": "r²SCAN", "starting_structure": "a calculated one from the Alexandria database"}, "values": {"plasma_frequency_eV": 3.81, "rms_fermi_velocity_1e5_m_per_s": 4.99, "resistivity_times_mean_free_path_1e-16_ohm_m2": 18.5, "lowest_plasma_frequency_eV": 3.11, "highest_plasma_frequency_eV": 4.12, "resistivity_times_mean_free_path_along_best_axis_1e-16_ohm_m2": 15.9, "resistivity_times_mean_free_path_along_worst_axis_1e-16_ohm_m2": 27.6}, "ground_state": {"method": "r²SCAN", "program": "dft", "energy_above_hull_meV_per_atom": 87, "magnetic_order": "none"}, "notes_on_the_results": {"notes": ["The plasma frequency is 4.12 eV in the ab plane and 3.11 along c, with a root mean square of 3.81. On their own k-mesh, these sums have 0.50 states per eV and atom at the Fermi level.", "The resistivity times λ is 15.9 × 10⁻¹⁶ Ω m² in the ab plane and 27.6 along c, with a harmonic mean of 18.5."]}, "run_times": {"this_property": ["r²SCAN single point with band energies (10 atoms, 196 k-points, bands at 50 k-points): 25 s on 4 vCPUs (AMD EPYC).", "r²SCAN single point with band energies, 4 runs (10 atoms, 196 k-points): from 12 s (bands at 105 k-points) to 44 s (bands at 320 k-points) on 16 vCPUs (AMD EPYC), summing to 1.9 min.", "BoltzTraP2, band interpolation and Boltzmann transport, 3 runs (10 atoms, 9 bands): from 4 s (50 irreducible k-points) to 6 s (243 irreducible k-points) on 4 vCPUs (AMD EPYC), summing to 15 s.", "Together these used 33 vCPU-minutes."]}}